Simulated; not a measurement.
{"material": "amorphous B₃₅C₂₈N₂₅H₁₂ at 3.049 g/cm³", "family": "covalent amorphous films", "design": {"base": "B", "second": "H", "second_percent": 12, "third": "C", "third_percent": 28, "fourth": "N", "fourth_percent": 25, "packing": 96}, "nominal_atomic_percent": {"B": 35.0, "C": 28.0, "H": 12.0, "N": 25.0}, "method": "One cell of this glass, which learned potentials quenched from the melt and DFT then relaxed. One cell's values scatter about the glass's. Springs hindered gas molecules from forming while it was hot, and where there is Si they also hinder any O from bonding to C or H. The density is an input. So fast a quench leaves far more dangling bonds than a real film has, and the composition may really crystallise or unmix. VASP then calculated the cells in r²SCAN+rVV10 at one k-point, without spin. A cell counts as relaxed if no force is over 0.15 eV/Å. A learned potential proposes how the ions follow a strain or a field, and directions in which it slides are pinned. That can leave one cell's modulus a fifth too high. The moduli are Voigt's averages, an upper bound. Neighbours are counted within 0.4 Å of the sum of their covalent radii but not across four-membered rings, and their means are over the atoms other than hydrogen. The mean bond length averages each kind of bond's median, and leaves out bonds to hydrogen. The formation energy is from the elements' crystals and molecules, whose runs had their own cutoff and k-meshes, with no correction. The electrons' responses are plain r²SCAN's. The spectrum is of independent electrons on a finer mesh, with the empty bands raised by HSE06's shift. The index is at 633 nm, from ε∞ in a finite field, with that spectrum's dispersion. A defect's absorption can pull a cell's index below √ε∞.", "check_against_measurements": {"summary": "Against measurements on deposited films, at their measured densities, this method's mean error, and its root-mean-square error in a change, were: Young's modulus 15% high and 31% (9 cases, and 4 with no value); index 31% high and 76% (10 cases, and 7 with no value); dielectric constant κ 4% low and 23% (13 cases, and 1 with no value). Over amorphous materials of all sorts, they were 1% high and 2% for 50 bond lengths, and 1% high and 13% for 53 coordination numbers. The index did no better than predicting no change. No formation energy or thermal conductivity was compared.", "properties": {"Young's modulus": {"bar": "missed, with an error in a change of 31%, against a bar of 22% and 143% for predicting no change", "least_change_taken_as_resolved": "37%"}, "dielectric constant κ": {"bar": "missed, with an error in a change of 23%, against a bar of 15% and 40% for predicting no change", "least_change_taken_as_resolved": "27%"}, "mean bond length": {"bar": "missed, with an error in a change of 2.7% among films, against a bar of 2% and 22% for predicting no change", "least_change_taken_as_resolved": "4%"}, "mean coordination number": {"bar": "missed, with an error in a change of 13% (15% among films), against a bar of 10% and 69% for predicting no change", "least_change_taken_as_resolved": "17%"}}, "failed": {"refractive index": "an error in a change of 76%, against a bar of 3.5% and 18% for predicting no change"}}, "atoms_in_the_cell": {"B": 38, "C": 30, "H": 13, "N": 27}, "density_g_per_cm3": 3.049, "mean_coordination": 3.958, "mean_bond_length_angstrom": 1.557, "formation_energy_ev_per_atom": -0.161, "pressure_gpa": 24.333, "failures": ["It gave no elastic constants. The learned potential, which proposes the ions' moves, kept sliding into other minima."], "structure_from_the_learned_potential": {"cubic_cell_side_angstrom": 8.586, "positions_angstrom": {"B": [[8.094, 4.755, 7.131], [7.419, 7.624, 8.511], [8.553, 4.089, 2.995], [6.162, 2.035, 4.436], [1.352, 1.151, 1.199], [6.767, 3.892, 6.0], [0.388, 1.935, 0.137], [0.581, 3.633, 5.157], [1.854, 1.164, 5.998], [2.11, 4.566, 4.127], [0.636, 5.95, 1.663], [0.012, 7.641, 2.554], [3.824, 4.286, 8.362], [6.206, 3.198, 2.269], [5.029, 7.822, 0.298], [6.83, 5.833, 1.901], [6.217, 0.554, 2.431], [2.658, 0.491, 3.464], [7.807, 1.678, 3.672], [0.82, 6.498, 8.08], [1.853, 2.686, 8.2], [0.446, 6.198, 4.284], [1.916, 5.497, 6.285], [8.381, 2.012, 6.937], [0.804, 8.024, 6.528], [7.998, 0.423, 4.799], [2.15, 4.084, 1.748], [4.35, 4.693, 2.025], [3.075, 0.822, 7.759], [6.057, 4.364, 3.776], [2.513, 6.186, 3.196], [7.085, 6.35, 4.972], [5.852, 6.361, 6.826], [3.776, 2.875, 3.474], [3.033, 6.202, 0.795], [3.605, 7.844, 6.511], [1.555, 2.218, 3.527], [2.609, 6.707, 4.93]], "C": [[4.536, 7.94, 4.124], [5.74, 3.175, 7.008], [3.245, 7.52, 3.743], [6.248, 5.404, 0.474], [5.779, 0.526, 0.939], [7.508, 1.863, 8.237], [5.912, 7.957, 3.516], [3.365, 6.253, 6.268], [6.856, 7.928, 4.939], [4.597, 8.478, 5.411], [5.692, 1.745, 6.485], [3.256, 3.212, 6.094], [3.692, 2.292, 4.942], [1.313, 0.842, 2.694], [5.685, 3.1, 0.852], [5.878, 7.933, 6.085], [7.305, 4.433, 8.446], [5.03, 4.486, 0.706], [4.372, 4.0, 6.861], [4.907, 1.839, 0.672], [5.864, 6.544, 2.956], [6.591, 3.117, 8.293], [6.777, 0.528, 8.406], [2.128, 4.071, 5.583], [3.712, 1.513, 1.368], [8.582, 0.361, 3.267], [4.902, 1.419, 5.262], [4.505, 5.47, 6.556], [3.758, 1.394, 2.727], [5.777, 0.428, 7.19]], "H": [[6.748, 1.687, 6.129], [4.635, 1.879, 8.223], [4.733, 1.043, 2.967], [1.564, 7.666, 0.932], [7.828, 6.273, 3.969], [3.24, 8.163, 0.986], [3.369, 5.65, 8.355], [0.624, 0.621, 0.188], [8.059, 4.229, 0.607], [4.867, 6.374, 2.593], [1.367, 4.553, 8.07], [3.996, 7.409, 2.107], [5.023, 5.883, 4.721]], "N": [[7.942, 6.86, 1.469], [6.345, 3.412, 4.755], [0.203, 2.75, 3.822], [2.456, 1.472, 4.686], [0.744, 4.496, 1.757], [0.93, 5.248, 7.457], [6.083, 6.709, 8.333], [0.56, 4.786, 4.194], [2.415, 3.397, 3.098], [1.051, 6.653, 2.94], [2.717, 1.026, 0.621], [7.081, 5.477, 6.209], [5.888, 5.777, 4.185], [2.571, 2.172, 6.988], [6.498, 1.899, 2.974], [3.079, 5.374, 2.018], [4.848, 3.818, 3.015], [3.885, 7.369, 1.096], [7.115, 4.409, 2.652], [8.543, 7.449, 7.582], [0.314, 0.851, 6.013], [8.254, 3.386, 6.331], [2.626, 3.626, 0.356], [2.256, 8.51, 6.836], [1.183, 6.796, 5.437], [4.41, 8.531, 7.675], [1.631, 6.695, 0.637]]}}, "structure_relaxed_by_dft": {"cubic_cell_side_angstrom": 8.586, "positions_angstrom": {"B": [[8.087, 4.741, 7.135], [7.43, 7.61, 8.519], [8.563, 4.082, 2.975], [6.253, 1.992, 4.428], [1.397, 1.013, 1.199], [6.725, 3.908, 5.993], [0.348, 1.975, 0.143], [0.575, 3.625, 5.145], [1.843, 1.168, 6.008], [2.092, 4.562, 4.132], [0.647, 5.946, 1.639], [0.002, 7.632, 2.53], [3.834, 4.268, 8.382], [6.263, 3.187, 2.24], [5.027, 7.815, 0.294], [6.834, 5.82, 1.878], [6.26, 0.54, 2.416], [2.674, 0.534, 3.493], [7.81, 1.657, 3.649], [0.827, 6.484, 8.064], [1.899, 2.647, 8.281], [0.441, 6.209, 4.258], [1.881, 5.501, 6.264], [8.282, 1.991, 6.832], [0.783, 8.021, 6.522], [7.964, 0.433, 4.781], [2.163, 4.103, 1.766], [4.355, 4.714, 2.037], [3.072, 0.796, 7.754], [6.075, 4.358, 3.759], [2.532, 6.227, 3.178], [7.079, 6.346, 4.971], [5.845, 6.376, 6.829], [3.786, 2.949, 3.515], [3.031, 6.203, 0.798], [3.603, 7.872, 6.48], [1.574, 2.228, 3.542], [2.605, 6.727, 4.925]], "C": [[4.535, 7.984, 4.098], [5.72, 3.164, 7.019], [3.25, 7.521, 3.76], [6.247, 5.405, 0.473], [5.793, 0.516, 0.934], [7.509, 1.863, 8.285], [5.911, 7.958, 3.496], [3.359, 6.24, 6.265], [6.845, 7.906, 4.919], [4.597, 8.505, 5.409], [5.686, 1.744, 6.504], [3.242, 3.219, 6.114], [3.708, 2.315, 4.964], [1.295, 0.801, 2.683], [5.684, 3.092, 0.858], [5.862, 7.94, 6.07], [7.3, 4.432, 8.441], [5.033, 4.496, 0.716], [4.354, 3.995, 6.87], [4.918, 1.826, 0.685], [5.867, 6.533, 2.935], [6.588, 3.12, 8.276], [6.777, 0.513, 8.399], [2.115, 4.071, 5.585], [3.733, 1.489, 1.391], [8.556, 0.336, 3.256], [4.935, 1.446, 5.262], [4.494, 5.467, 6.55], [3.752, 1.366, 2.731], [5.774, 0.418, 7.189]], "H": [[6.799, 1.689, 6.242], [4.635, 1.873, 8.242], [4.757, 1.323, 3.079], [1.554, 7.651, 0.903], [7.829, 6.342, 3.957], [3.255, 8.174, 0.958], [3.367, 5.657, 8.35], [0.549, 0.579, 0.353], [8.046, 4.231, 0.606], [4.866, 6.355, 2.572], [1.374, 4.547, 8.066], [3.973, 7.431, 2.103], [5.037, 5.883, 4.71]], "N": [[7.933, 6.865, 1.435], [6.37, 3.409, 4.754], [0.219, 2.727, 3.801], [2.464, 1.48, 4.71], [0.749, 4.48, 1.737], [0.926, 5.23, 7.446], [6.066, 6.698, 8.32], [0.544, 4.791, 4.181], [2.424, 3.413, 3.12], [1.054, 6.657, 2.916], [2.721, 1.012, 0.61], [7.073, 5.475, 6.208], [5.903, 5.769, 4.17], [2.556, 2.165, 7.008], [6.504, 1.903, 2.938], [3.076, 5.383, 2.028], [4.836, 3.846, 3.041], [3.877, 7.371, 1.092], [7.123, 4.398, 2.636], [8.553, 7.456, 7.589], [0.3, 0.853, 6.0], [8.255, 3.368, 6.32], [2.65, 3.616, 0.386], [2.248, 8.498, 6.838], [1.171, 6.789, 5.431], [4.407, 8.527, 7.67], [1.631, 6.675, 0.624]]}}, "run_times": ["melt and quenches on learned NEPs in LAMMPS, and an anneal on PET-MAD-S 1.6, 6 runs (108 to 109 atoms): 4,833 to 7,105 s each on 4 vCPUs (AMD EPYC, Intel Xeon).", "r²SCAN+rVV10 relaxation in VASP, 6 runs (108 to 109 atoms): 383 to 796 s each on 16 vCPUs (AMD EPYC, Intel Xeon).", "r²SCAN response to a field in VASP, 3 runs (108 atoms): 406 to 604 s each on 16 vCPUs (AMD EPYC).", "r²SCAN+rVV10 force constants in VASP (108 atoms): 702 s on 16 vCPUs (AMD EPYC).", "r²SCAN+rVV10 elastic constants in VASP, 4 runs (108 to 109 atoms): 422 to 1,240 s each on 16 vCPUs (AMD EPYC, Intel Xeon).", "HSE06 levels in VASP, 4 runs (108 to 109 atoms): 52 to 80 s each on 16 vCPUs (AMD EPYC, Intel Xeon).", "r²SCAN optical spectrum in VASP, 4 runs (108 to 109 atoms): 180 to 282 s each on 16 vCPUs (AMD EPYC, Intel Xeon).", "r²SCAN response to a field in VASP, with no result: 49 s on 16 vCPUs (Intel Xeon).", "r²SCAN+rVV10 force constants in VASP, with no result, 2 runs: 269 to 414 s each on 16 vCPUs (AMD EPYC, Intel Xeon).", "r²SCAN+rVV10 elastic constants in VASP, with no result, 2 runs: 392 to 576 s each on 16 vCPUs (AMD EPYC, Intel Xeon)."]}